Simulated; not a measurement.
{"formula": "BaSr2Ga2Sn2", "space_group": "Immm", "property": "relaxed structure and formation energy", "method": {"name": "r²SCAN", "program": "dft", "known_error": "On alloys and other crystals with few anions or none in our tests, it missed measured formation enthalpies by 0.05 eV per atom and volumes by 1.5% on average. Its competing phases and elements may have used one too. Put on one zero, their energies agreed within 0.13 meV per atom in nine of ten, but about one magnetic run in fifty ended in another state."}, "notes": ["A learned potential took the relaxation's first steps, and DFT finished it. No distortion of lower symmetry was looked for, except any that an order of spins or orbitals brings, so the crystal may be unstable against one.", "The values with spin–orbit coupling rest on a further run, with no atom moved. All the others leave it out.", "The hull is built from a list of measured and predicted phases of these elements, in the same method. Most of those were relaxed by a learned potential and then loosely by DFT, which in a few left the potential's cell as it was.", "The states at the Fermi level are averaged over about 0.1 eV.", "Our list of phases has no other structure of this formula, so none was compared.", "r²SCAN puts grey tin, the reference for Sn, about 0.1 eV per atom too far below white tin, the metal (against the real difference in Mehl et al., arXiv:2010.07168). So a metal's formation energy can be about 0.1 eV too high for each Sn atom, as our fit to measured intermetallics also finds, with a wide scatter. That changes its energy above the hull only where elemental Sn is a competing phase."], "structure": {"cell": {"a": 4.502, "b": 5.08, "c": 19.744}, "sites": [["Ba", "2a", 0, 0, 0], ["Sr", "4j", 0.5, 0, 0.1811], ["Ga", "4i", 0, 0, 0.4377], ["Sn", "4j", 0.5, 0, 0.3587]], "relaxed_in": "r²SCAN", "before_relaxation": {"source": "a calculated one from the Open Quantum Materials Database", "space_group": "Immm", "cell": {"a": 4.529, "b": 5.069, "c": 19.925}, "sites": [["Ba", "2a", 0, 0, 0], ["Sr", "4j", 0.5, 0, 0.1815], ["Ga", "4i", 0, 0, 0.4372], ["Sn", "4j", 0.5, 0, 0.3576]]}}, "values": {"formation_energy_eV_per_atom": -0.733, "energy_above_hull_meV_per_atom": 0, "cohesive_energy_eV_per_atom": 3.28, "band_gap_eV": 0.0, "states_at_fermi_level_per_eV_per_atom": 0.28, "unenhanced_sommerfeld_coefficient_mJ_per_K2_per_mol_of_atoms": 0.65, "density_g_per_cm3": 5.07, "volume_Å3_per_atom": 32.25, "magnetic_order": "none", "formation_energy_with_spin_orbit_eV_per_atom": -0.735, "band_gap_with_spin_orbit_eV": 0.0, "states_at_fermi_level_with_spin_orbit_per_eV_per_atom": 0.28, "dimensions_of_bonding": 3, "is_polar": false, "nearest_neighbours_Å": {"Ga–Ga": 2.46, "Ga–Sn": 2.74, "Sr–Ga": 3.46, "Ba–Ga": 3.61}, "neighbours": {"Ba": "8 Ga at 3.61 Å, 4 Sn at 3.77 Å and 4 Sr at 4.22 Å", "Sr": "2 Ga at 3.46 Å, 5 Sn (4 at 3.48 and 1 at 3.51 Å), 2 Ba at 4.22 Å and 4 Sr at 4.35 Å", "Ga": "1 Ga at 2.46 Å, 2 Sn at 2.74 Å, 2 Sr at 3.46 Å and 4 Ba at 3.61 Å", "Sn": "2 Ga at 2.74 Å (111° apart), 5 Sr (4 at 3.48 and 1 at 3.51 Å) and 2 Ba at 3.77 Å"}, "lowest_mixture_of_other_formulas": [{"formula": "Sr3Ga2Sn2", "space_group": "Immm", "share_of_atoms": 0.5, "formation_energy_eV_per_atom": -0.716, "structure_is_by_analogy": true}, {"formula": "BaSn", "space_group": "Cmcm", "share_of_atoms": 0.286, "formation_energy_eV_per_atom": -0.846, "structure_is_from": "the Materials Project"}, {"formula": "SrGa2", "space_group": "P6/mmm", "share_of_atoms": 0.214, "formation_energy_eV_per_atom": -0.602, "structure_is_from": "the Materials Project"}], "energy_above_that_mixture_meV_per_atom": -4}, "notes_on_the_results": {"notes": ["The formation energy is relative to bcc Ba, fcc Sr (ferromagnetic in r²SCAN, unlike the real metal; the moments lower that metal by about 8 meV per Sr atom), α-Ga and grey Sn.", "No moments survive from a start with parallel spins.", "Its electrons could fill whole bands, but these overlap the next by at least 1.51 eV."]}, "run_times": {"relaxation_and_ground_state": ["The learned potential PET-MAD, first guess at the structure, which DFT may not use (7 atoms): 16 s on 4 vCPUs (AMD EPYC).", "r²SCAN single point, 4 runs (7 atoms): from 11 s (160 k-points, light settings) to 23 s (480 k-points) on 4 vCPUs (AMD EPYC), summing to 67 s.", "r²SCAN relaxation (7 atoms, 160 k-points, 5 steps): 15 s on 16 vCPUs (AMD EPYC).", "r²SCAN single point with band energies (7 atoms, 200 k-points, bands at 220 k-points): 15 s on 16 vCPUs (AMD EPYC).", "r²SCAN single point with density of states (7 atoms, 144 k-points, 1,152-point k-mesh for the density of states): 16 s on 16 vCPUs (AMD EPYC).", "r²SCAN+SOC single point with density of states (7 atoms, 144 k-points, 1,152-point k-mesh for the density of states): 33 s on 16 vCPUs (AMD EPYC).", "Together these used 27 vCPU-minutes."]}}